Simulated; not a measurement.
{"formula": "CeMg2H7", "space_group": "P4_12_12", "property": "effective masses", "method": {"name": "r²SCAN without spin–orbit coupling or phonons, as the bare bands' conductivity masses, averaged over each edge's carriers at 300 K", "program": "The DFT code and BoltzTraP2 26.3.1"}, "notes": ["A carrier's mass is the harmonic mean over directions.", "The distance to the next band is the least at one k-point, among the states within 0.1 eV of the edge.", "A density-of-states mass is that of one band with both spins which would hold as many carriers.", "The moments are held in their order, which a real crystal may have lost at 300 K. Another order, even of nearly the same energy, can halve or double a heavy mass.", "The remaining notes are on the crystal's structure and ground state.", "r²SCAN leaves the 4f electron of trivalent Ce at the Fermi level, which can make an insulator a metal. A partly filled 4f shell has several states in r²SCAN, and a calculation can end in one that is up to 0.1 eV per atom above the lowest.", "Beside the open 4f shell of trivalent Ce, Eu or Yb, the gap in r²SCAN usually opens at the 4f levels, and was 4 to 8 times too narrow in our tests on five oxides.", "r²SCAN can choose the wrong magnetic order, or give one to a crystal that really has none."], "caution": "Some of these results are doubtful; see the notes after them.", "values": {"electron_mass_mₑ": 15, "electron_masses_by_direction_mₑ": {"in the ab plane": 17, "along c": 12}, "electron_density_of_states_mass_mₑ": 15, "effective_density_of_conduction_states_at_300_K_per_cm3": 1.4e+21, "conduction_bottom_at": "Z", "distance_to_the_next_conduction_band_of_its_spin_eV": 0.0, "distance_to_the_conduction_bottom_of_the_other_spin_eV": 0.33, "hole_mass_mₑ": 21, "hole_masses_by_direction_mₑ": {"in the ab plane": 23, "along c": 18}, "hole_density_of_states_mass_mₑ": 8.1, "effective_density_of_valence_states_at_300_K_per_cm3": 5.8e+20, "valence_top_at": "Γ", "distance_to_the_next_valence_band_of_its_spin_eV": 0.0, "distance_to_the_valence_top_of_the_other_spin_eV": 2.0}, "structure": {"cell": {"a": 6.28, "c": 9.435}, "sites": [["Ce", "4a", 0.2277, 0.2277, 0], ["Mg", "8b", 0.025, 0.7372, 0.9004], ["H", "4a", 0.7413, 0.7413, 0], ["H", "8b", 0.0352, 0.9657, 0.3793], ["H", "8b", 0.0626, 0.4285, 0.8231], ["H", "8b", 0.1614, 0.6961, 0.5046]], "relaxed_in": "r²SCAN", "starting_structure": "a calculated one from the Materials Project"}, "ground_state": {"method": "r²SCAN", "program": "dft", "energy_above_hull_meV_per_atom": 4, "magnetic_order": "ferromagnetic", "kind_of_order_is_decided_in_this_method": false}, "notes_on_the_results": {"notes": ["Two bands of one spin meet at the conduction bottom.", "HSE06 puts the conduction bottom at M, so the electrons' masses may differ from these.", "HSE06 puts the valence top at M, so the holes' masses may differ from these.", "The gap of these bands, 0.74 eV, is well under HSE06's, 3.08, so their edges may be other states than the real ones, or have other shapes.", "The conduction band may be cerium's 4f, which r²SCAN misplaces.", "The remaining notes are on the crystal's structure and ground state.", "The magnetic order is undecided, since the lowest states are too close to rank with confidence.", "The gap depends on the order: in r²SCAN and on the same k-points, another state, with opposed spins and no net moment, has a gap that is 0.08 eV wider."], "on_the_method": {"known_error": "We have no test on magnets or on bands as narrow as its electrons' and holes', whose masses depend strongly on the functional, and whose real carriers often hop as small polarons."}}, "run_times": {"this_property": ["r²SCAN single point with band energies, 6 runs (40 atoms, 108 k-points, spin-polarised): from 44 s (bands at 1 k-point) to 7.7 min (bands at 320 k-points) on 16 vCPUs, summing to 19 min.", "BoltzTraP2, band interpolation and Boltzmann transport (40 atoms, 21 bands, 157 irreducible k-points): 7 s on 4 vCPUs (Intel Xeon).", "Together these used 5.0 vCPU-hours."]}}